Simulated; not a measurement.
{"material": "amorphous In₆₀Sn₄₀ oxide", "family": "amorphous oxide semiconductors", "design": {"base": "In", "second": "Sn", "second_percent": 40, "third": null, "third_percent": 0, "fourth": null, "fourth_percent": 0}, "nominal_atomic_percent": {"In": 22.22, "O": 62.96, "Sn": 14.81}, "method": "One cell of this glass, which learned potentials quenched from the melt and DFT then relaxed. One cell's values scatter about the glass's. Springs kept the hot anions from pairing. So fast a quench leaves more disorder than a real glass has, and the composition may really crystallise or unmix. VASP then calculated the cells in r²SCAN+rVV10 at one k-point, without spin. A cell counts as relaxed if no force is over 0.15 eV/Å. A learned potential proposes how the ions follow a strain or a field, and directions in which it slides are pinned. That can leave one cell's modulus a fifth too high. The moduli are Voigt's averages, an upper bound. Neighbours are counted within 1.32 times the cation's usual distance to its three nearest anions, and their means are over the cations. The mean bond length averages each kind of bond's median. The formation energy is from the elements' crystals and molecules, whose runs had their own cutoff and k-meshes, with no correction. The electrons' responses are plain r²SCAN's. ε∞ is from our DFT code, by perturbation theory on a 3×3×3 mesh, with the cells as VASP had relaxed them. The ions' part of κ is VASP's, with Born charges from a finite field at one k-point. The spectrum is VASP's, of independent electrons on a 3×3×3 mesh, with the empty bands raised by HSE06's shift. Tauc's line is fitted where α is 30,000 to 200,000 per cm, and no gap is given where it ends well below the cells' lowest transitions. The index is at 633 nm, from our DFT code's ε∞, with that spectrum's dispersion.", "check_against_measurements": {"summary": "Against measurements on dense films and bulk glasses of oxides and oxynitrides, this method's mean error, and its root-mean-square error in a change, were: density 1% low and 5% (45 cases); Young's modulus 18% low and 21% (29 cases); index 1% high and 3% (34 cases); dielectric constant κ 3% low and 37% (76 cases); Tauc gap 13% low and 23% (31 cases, and 1 with no value). Over amorphous materials of all sorts, they were 1% high and 2% for 50 bond lengths, and 1% high and 13% for 53 coordination numbers. No formation energy or thermal conductivity was compared. Those cases had ε∞ from VASP's finite field at one k-point, so the index and κ with our DFT code's ε∞ haven't been compared with measurements.", "properties": {"density": {"bar": "met", "least_change_taken_as_resolved": "12%"}, "Young's modulus": {"bar": "missed, with an error in a change of 21% (23% among films), against a bar of 11% and 64% for predicting no change", "least_change_taken_as_resolved": "26%"}, "refractive index": {"bar": "missed, with an error in a change of 4.1% among films, against a bar of 3.5% and 19% for predicting no change", "least_change_taken_as_resolved": "7%"}, "dielectric constant κ": {"bar": "missed, with an error in a change of 37% (45% among films), against a bar of 15% and 90% for predicting no change", "least_change_taken_as_resolved": "57%"}, "mean bond length": {"bar": "missed, with an error in a change of 2.7% among films, against a bar of 2% and 22% for predicting no change", "least_change_taken_as_resolved": "4%"}, "mean coordination number": {"bar": "missed, with an error in a change of 13% (15% among films), against a bar of 10% and 69% for predicting no change", "least_change_taken_as_resolved": "17%"}}}, "atoms_in_the_cell": {"In": 22, "O": 63, "Sn": 15}, "density_g_per_cm3": 6.757, "youngs_modulus_gpa": 120.231, "mean_coordination": 5.811, "mean_bond_length_angstrom": 2.128, "formation_energy_ev_per_atom": -1.785, "static_dielectric_constant": 16.167, "refractive_index": 2.153, "bulk_modulus_gpa": 128.697, "shear_modulus_gpa": 44.719, "electronic_dielectric_constant": 4.378, "hse06_gap_between_levels_at_gamma_ev": 2.357, "failures": [], "structure_from_the_learned_potential": {"cubic_cell_side_angstrom": 10.945, "positions_angstrom": {"In": [[3.606, 10.697, 10.304], [5.629, 10.926, 7.472], [5.605, 1.314, 4.55], [0.553, 1.098, 5.897], [10.727, 4.429, 6.01], [4.798, 8.774, 4.252], [0.648, 4.625, 9.22], [7.903, 10.078, 4.69], [2.886, 5.633, 3.035], [2.893, 6.032, 6.628], [8.332, 10.1, 9.092], [10.373, 7.51, 7.267], [2.424, 0.34, 2.807], [1.52, 8.282, 1.86], [7.762, 6.695, 5.25], [2.203, 3.067, 0.483], [9.825, 1.868, 3.525], [1.986, 8.023, 9.341], [3.177, 2.321, 7.796], [8.475, 1.964, 7.063], [7.234, 6.216, 1.271], [5.496, 7.597, 7.674]], "O": [[7.223, 3.671, 7.183], [8.431, 5.993, 10.296], [6.742, 9.207, 8.008], [10.188, 0.717, 7.546], [1.583, 10.208, 5.096], [3.618, 1.55, 3.988], [8.622, 10.094, 2.607], [6.495, 8.155, 1.902], [5.17, 9.771, 0.342], [9.82, 2.631, 5.55], [0.361, 6.674, 9.647], [0.041, 3.776, 0.116], [4.667, 1.123, 9.107], [3.679, 7.864, 5.936], [9.58, 5.711, 4.761], [5.857, 6.07, 6.143], [5.836, 3.459, 4.418], [6.009, 10.507, 3.361], [8.592, 6.408, 7.226], [1.682, 2.912, 6.24], [9.476, 8.524, 5.543], [2.553, 4.738, 10.22], [7.174, 5.78, 3.393], [7.308, 0.946, 8.612], [9.94, 0.332, 10.144], [0.994, 1.749, 3.789], [8.06, 3.219, 9.839], [0.524, 10.214, 2.53], [9.576, 3.94, 2.642], [9.867, 0.093, 4.758], [2.871, 8.108, 0.257], [9.665, 8.57, 8.905], [1.302, 8.48, 7.398], [9.345, 6.735, 1.642], [3.626, 6.795, 8.58], [1.68, 10.125, 9.845], [6.694, 8.454, 5.092], [2.67, 1.062, 0.829], [7.73, 1.923, 3.534], [5.201, 6.251, 0.391], [9.889, 4.065, 8.051], [1.589, 2.379, 9.269], [7.141, 0.613, 5.964], [10.943, 8.792, 0.519], [9.888, 1.521, 1.479], [4.86, 2.133, 6.53], [7.019, 1.023, 0.639], [3.306, 9.377, 2.648], [0.615, 7.625, 3.704], [4.955, 3.415, 10.435], [1.049, 4.752, 4.187], [6.175, 5.81, 8.789], [3.55, 4.748, 5.041], [4.278, 7.064, 2.997], [2.872, 3.688, 2.375], [1.27, 6.137, 1.778], [3.984, 9.476, 8.331], [2.031, 0.478, 7.418], [0.92, 5.742, 7.177], [3.946, 4.347, 7.739], [8.303, 9.369, 0.142], [4.474, 10.4, 5.723], [7.35, 4.008, 1.265]], "Sn": [[10.587, 5.796, 2.995], [6.332, 2.072, 10.069], [4.458, 5.207, 9.7], [10.875, 9.343, 4.352], [7.437, 3.843, 3.275], [6.859, 10.149, 1.509], [9.164, 3.227, 0.637], [0.607, 0.611, 9.015], [2.809, 9.627, 6.653], [4.598, 8.0, 1.211], [9.724, 7.475, 10.645], [9.944, 10.466, 1.07], [8.046, 4.981, 8.549], [2.414, 3.13, 4.316], [5.414, 4.12, 6.265]]}}, "structure_relaxed_by_dft": {"cubic_cell_side_angstrom": 10.931, "positions_angstrom": {"In": [[3.617, 10.684, 10.297], [5.616, 10.923, 7.461], [5.597, 1.308, 4.545], [0.55, 1.096, 5.885], [10.713, 4.42, 6.006], [4.795, 8.75, 4.245], [0.649, 4.619, 9.21], [7.885, 10.052, 4.693], [2.879, 5.625, 3.046], [2.896, 6.027, 6.624], [8.325, 10.101, 9.08], [10.356, 7.499, 7.247], [2.426, 0.334, 2.804], [1.52, 8.262, 1.852], [7.749, 6.682, 5.234], [2.25, 3.072, 0.477], [9.795, 1.864, 3.521], [1.989, 8.01, 9.327], [3.172, 2.324, 7.788], [8.456, 1.96, 7.046], [7.229, 6.211, 1.267], [5.524, 7.588, 7.643]], "O": [[7.197, 3.664, 7.171], [8.439, 5.96, 10.289], [6.73, 9.211, 8.027], [10.167, 0.71, 7.534], [1.573, 10.19, 5.081], [3.614, 1.545, 3.986], [8.626, 10.049, 2.616], [6.493, 8.14, 1.923], [5.172, 9.739, 0.337], [9.785, 2.636, 5.532], [0.361, 6.664, 9.636], [0.053, 3.775, 0.126], [4.652, 1.147, 9.101], [3.645, 7.855, 5.898], [9.572, 5.709, 4.761], [5.838, 6.066, 6.12], [5.825, 3.455, 4.403], [6.0, 10.486, 3.357], [8.575, 6.392, 7.21], [1.67, 2.917, 6.235], [9.456, 8.508, 5.525], [2.556, 4.749, 10.203], [7.172, 5.773, 3.385], [7.297, 0.958, 8.608], [9.937, 0.33, 10.133], [0.987, 1.753, 3.773], [8.041, 3.214, 9.826], [0.528, 10.209, 2.517], [9.556, 3.936, 2.642], [9.848, 0.098, 4.759], [2.873, 8.085, 0.255], [9.626, 8.542, 8.884], [1.285, 8.495, 7.392], [9.339, 6.732, 1.645], [3.64, 6.805, 8.561], [1.683, 10.113, 9.844], [6.668, 8.438, 5.136], [2.717, 1.071, 0.84], [7.699, 1.904, 3.505], [5.209, 6.254, 0.377], [9.876, 4.048, 8.039], [1.588, 2.376, 9.272], [7.133, 0.61, 5.956], [10.929, 8.776, 0.519], [9.84, 1.512, 1.474], [4.848, 2.124, 6.516], [6.971, 1.019, 0.651], [3.306, 9.355, 2.644], [0.6, 7.616, 3.697], [4.952, 3.429, 10.447], [1.05, 4.746, 4.183], [6.18, 5.807, 8.777], [3.551, 4.729, 5.045], [4.286, 7.037, 2.994], [2.896, 3.684, 2.374], [1.272, 6.12, 1.773], [3.985, 9.485, 8.31], [2.029, 0.481, 7.406], [0.922, 5.742, 7.166], [3.946, 4.34, 7.741], [8.282, 9.36, 0.143], [4.468, 10.389, 5.702], [7.329, 4.003, 1.257]], "Sn": [[10.574, 5.787, 2.992], [6.318, 2.076, 10.067], [4.46, 5.214, 9.684], [10.852, 9.338, 4.334], [7.412, 3.832, 3.257], [6.851, 10.128, 1.513], [9.158, 3.233, 0.632], [0.612, 0.608, 9.001], [2.807, 9.616, 6.634], [4.597, 7.983, 1.216], [9.713, 7.46, 10.628], [9.929, 10.447, 1.069], [8.036, 4.969, 8.536], [2.411, 3.121, 4.31], [5.397, 4.116, 6.246]]}}, "run_times": ["r²SCAN response to a field in our DFT code, 4 runs (97 to 100 atoms): 28 s each on one H100."]}